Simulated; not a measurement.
{"formula": "C10H3Br2Cl2IN2", "space_group": "P1", "property": "band gap", "method": {"name": "HSE06, without phonons or spin–orbit coupling, but for the values that name the coupling", "program": "dft", "known_error": "In our tests on crystals of molecules or rare-gas atoms, HSE06's gap was 2 to 4.6 eV narrower than our G₀W₀'s and 3.8 narrower than one measured band gap, though 0.3 above one edge of absorption."}, "notes": ["The change that spin–orbit coupling makes to the gap is from HSE06 made self-consistent with it.", "Coordinates of k are in the reciprocal axes of the conventional cell."], "values": {"band_gap_eV": 4.07, "gap_type": "indirect, but nearly direct", "valence_top_at": "zone-boundary point k = (0.5, −0.5, 0)", "conduction_bottom_at": "zone-boundary point k = (0, 0, 0.5)", "least_direct_gap_eV": 4.1, "least_direct_gap_at": "zone-boundary point k = (0.5, 0, −0.5)", "band_gap_with_spin_orbit_eV": 3.99, "gap_type_with_spin_orbit": "indirect", "least_direct_gap_with_spin_orbit_eV": 4.05}, "structure": {"cell": {"a": 6.813, "b": 9.011, "c": 11.722, "alpha": 90.53, "beta": 101.25, "gamma": 111.47}, "sites": [["C", "1a", 0, 0, 0], ["C", "1a", 0.0023, 0.852, 0.965], ["C", "1a", 0.0549, 0.4723, 0.3301], ["C", "1a", 0.0562, 0.0569, 0.1252], ["C", "1a", 0.0834, 0.515, 0.4479], ["C", "1a", 0.2688, 0.1412, 0.1836], ["C", "1a", 0.2896, 0.6054, 0.5124], ["C", "1a", 0.3143, 0.1828, 0.3026], ["C", "1a", 0.334, 0.664, 0.6368], ["C", "1a", 0.3467, 0.8177, 0.6681], ["C", "1a", 0.3747, 0.5717, 0.7268], ["C", "1a", 0.4049, 0.8751, 0.7848], ["C", "1a", 0.4155, 0.5916, 0.3385], ["C", "1a", 0.4324, 0.6409, 0.842], ["C", "1a", 0.4613, 0.6443, 0.4559], ["C", "1a", 0.8911, 0.0332, 0.7966], ["C", "1a", 0.8953, 0.0221, 0.1891], ["C", "1a", 0.9386, 0.8028, 0.8455], ["C", "1a", 0.9403, 0.0896, 0.9133], ["C", "1a", 0.9585, 0.0726, 0.3075], ["H", "1a", 0.4176, 0.995, 0.8108], ["H", "1a", 0.4792, 0.2451, 0.3502], ["H", "1a", 0.6246, 0.7133, 0.5024], ["H", "1a", 0.7278, 0.9563, 0.1479], ["H", "1a", 0.8498, 0.1034, 0.728], ["H", "1a", 0.8951, 0.4058, 0.2775], ["N", "1a", 0.16, 0.1482, 0.364], ["N", "1a", 0.2197, 0.511, 0.276], ["N", "1a", 0.4492, 0.7881, 0.8696], ["N", "1a", 0.8888, 0.8908, 0.764], ["I", "1a", 0.0995, 0.7117, 0.0879], ["I", "1a", 0.3451, 0.3369, 0.6848], ["Br", "1a", 0.2846, 0.9504, 0.5537], ["Br", "1a", 0.4966, 0.1949, 0.1029], ["Br", "1a", 0.843, 0.4507, 0.5187], ["Br", "1a", 0.9246, 0.2881, 0.9517], ["Cl", "1a", 0.4888, 0.5356, 0.9571], ["Cl", "1a", 0.6262, 0.633, 0.2661], ["Cl", "1a", 0.7612, 0.0355, 0.3894], ["Cl", "1a", 0.9147, 0.6149, 0.7966]], "relaxed_in": "r²SCAN+rVV10", "starting_structure": "a measured one from the Crystallography Open Database"}, "ground_state": {"method": "r²SCAN+rVV10", "program": "dft", "energy_above_hull_meV_per_atom": 297, "band_gap_eV": 3.31, "band_gap_with_spin_orbit_eV": 3.23, "magnetic_order": "none"}, "run_times": {"this_property": ["HSE06 single point with band energies, 2 runs (40 atoms): 29 s (8 k-points, bands at 3 k-points) and 41 s (12 k-points, bands at 8 k-points) on 32 vCPUs (Intel Xeon).", "HSE06+SOC single point with band energies (40 atoms, 8 k-points, bands at 3 k-points): 6.0 min on 32 vCPUs (Intel Xeon).", "Together these used 3.8 vCPU-hours."]}}